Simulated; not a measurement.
{"formula": "CeCuCd", "space_group": "P-62m", "property": "magnetic moments under pressure", "method": {"name": "r²SCAN, from cells of slightly less and more volume with the shape and atoms relaxed, at 0 K", "program": "dft", "known_error": "In our tests of r²SCAN on three strongly magnetic metals, the net moment's fall with pressure was within 12% of the measured one in two of them, but three times too small in YFe₂, and in 29 crystals whose d ln m/d ln V was 1 or more, another meta-GGA found no magnetic order in half, and typically differed by a factor of two in the rest."}, "notes": ["The remaining notes are on the crystal's structure and ground state.", "r²SCAN leaves the 4f electron of trivalent Ce at the Fermi level, which can make an insulator a metal. A partly filled 4f shell has several states in r²SCAN, and a calculation can end in one that is up to 0.1 eV per atom above the lowest.", "r²SCAN can give a metal moments that are too large, or that the real one lacks, and can choose the wrong order."], "caution": "Some of these results are doubtful; see the notes after them.", "structure": {"cell": {"a": 7.598, "c": 4.057}, "sites": [["Ce", "3f", 0.4163, 0, 0], ["Cu", "1a", 0, 0, 0], ["Cu", "2d", "1/3", "2/3", 0.5], ["Cd", "3g", 0.758, 0, 0.5]], "relaxed_in": "r²SCAN", "starting_structure": "a calculated one from the Materials Project"}, "values": {"log_moment_slope_with_log_volume": null, "hydrostatic_bulk_modulus_GPa": null}, "ground_state": {"method": "r²SCAN", "program": "dft", "energy_above_hull_meV_per_atom": 23, "magnetic_order": "ferromagnetic", "kind_of_order_is_decided_in_this_method": false}, "notes_on_the_results": {"notes": ["Under pressure the energy jumps in a strained cell, as it does where the electrons end in another state, so no slope is given.", "Its elastic constants didn't settle whether the structure is mechanically stable, and these results are for it with its symmetry kept.", "The remaining notes are on the crystal's structure and ground state.", "Learned potentials relaxed some other structures of this formula and put them higher, and DFT didn't calculate them, so one may still be lower.", "The magnetic order is undecided, since the lowest states are too close to rank with confidence.", "The magnetic order is in doubt, since the runs that ranked the orders may have filled the orbitals differently."]}, "run_times": {"this_property": ["r²SCAN relaxation in a fixed cell, 3 runs (9 atoms, 588 k-points, spin-polarised): from 3.0 min (3 steps) to 12 min (4 steps) on 16 vCPUs (AMD EPYC), summing to 20 min."]}}